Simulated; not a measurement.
{"film": "amorphous In–Zn oxide (In:Zn = 1:1)", "defect": "one added F", "series": "Added F atoms in amorphous In–Zn oxide (In:Zn = 1:1), from site to site", "method": "Plane-wave PAW DFT in our DFT code, at the one k-point (¼, ¼, ¼) and at the film's own fixed lattice. r²SCAN found the structures, with the middle of a smooth cutoff at 330 eV in the searches and then at 540 eV. HSE06, DD-PBE0 and HISS are single points at those structures, at 510 eV. DD-PBE0 has 1/ε∞ = 0.248 of exact exchange, by the film's calculated ε∞, and HISS is a double range-separated hybrid. An even number of electrons was relaxed without spin, and then tested for a lower magnetic state in r²SCAN, but not in the hybrids. \"HSE06, relaxed\" is no single point, but has each structure converged again in HSE06. At each charge DFT relaxed starting structures about the site. Where a first round of those gave a form of the wanted sort, with an even number of electrons, a learned potential proposed more. The lowest form of that sort was taken, which needn't be the lowest in the cell. Where hops were searched, it then settled, step by step, into any lower minimum that it reaches with its charge kept, either over less than 0.2 eV or, if that minimum is no hop away, by a way no higher than its lowest hop. The film wasn't annealed about it. Only the ion F⁻ was searched, between the film's atoms or in the place of an O that it pushes out. The first starts lay within about 3.5 Å of the chosen O, and were followed wherever they relaxed to. A formation energy has the Fermi level at the same method's conduction edge, counts F from ½F₂ at rest, and has Kumagai and Oba's correction for a charge's images. The edges are from a 2×2×2 mesh through Γ. Electrons that spread over more than a quarter of the atoms are the band's, and give no value. Atoms' charges and spins, lengths and harmonic wavenumbers are r²SCAN's, the last with all but the defect's own atoms held. A free energy adds the ideal gases, those atoms' modes and an O₂'s spin states, less the chosen O's three modes for each O of the film that those atoms include or replace, and no other change in the film's vibrations or edges. To see whether the glass itself had relaxed, each of r²SCAN's forms was undone and relaxed, which can miss a gain. A form one hop away wasn't, and may include one. It's the end of a hop that was recorded, and others may end lower. In, Ga and Zn count as bonded to O, F or N within 2.65, 2.35 and 2.5 Å, and to Cl within 0.35 more. Two anions are bonded within 2.1 Å, or 2.3 with Cl. A metal's count of O leaves out an added O₂. Its bond to O is broken or made if it passes that length by 0.15 Å on both sides. Coordinates are in Å from the middle of the defect's anions, or from the O that has most of a lone hole, as are a form's distances to the chosen site and to other forms. The film's change leaves out any atom that is added or taken out, with its bonds.", "film's_making": "The film is modelled by 7 cubic, periodic and stoichiometric cells of 162 atoms, with no surface and no hydrogen of their own. A learned potential cooled each from a melt, at 10 K/ps from 1,900 to 700 K, at no pressure. 5 more of this film's cells were dropped for beginning to crystallise. r²SCAN relaxed the cells to zero pressure, though a cube keeps a shear stress of about 1 GPa, and aged them: it put a vacancy (neutral, and +2) or a proton at each O, or a hydride beside each metal atom, relaxed, undid that and relaxed again, and kept any form that was over 0.04 eV lower with no O–O or metal–metal bond. A wider search can still find lower ones. A sputtered or ALD film isn't made so, and its structure may differ.", "known_errors": "At 30 sites of ten such defects in three compositions, r²SCAN's search was repeated with up to twice the starts and other random shakes. Of their 55 forms, 51 kept their energy within 0.05 eV. The other four differed by 0.3 to 0.5 eV (20 to 35% of r²SCAN's mean gap), two each way, so a search can miss a lower form. In cells four times as large, relaxed again in r²SCAN at the lower cutoff and with no new search, 55 formation energies moved by 0.13 eV, and 39 levels by 0.12 (root mean squares; both about 9% of that gap). Those of charged added O, of two holes and of two trapped electrons moved by up to 0.5. At the same structures, 16 r²SCAN levels differed in VASP by 0.04 eV, and 47 formation energies by 0.08 (root mean squares; 3 and 6% of that gap).", "lab_check": "No energy or level of this defect in an amorphous film was compared with a measurement, so those and their trends with composition are unchecked. In crystals, the enthalpies of making ZnF₂ and GaF₃ from their metals' oxides and F₂, with O₂ given off, were compared with measured ones, at 298 K and with r²SCAN's harmonic modes. HSE06's were 2.5% off (0.05 eV for each F; a root mean square), within our bar of 0.2 eV, r²SCAN's and DD-PBE0's 3%, and HISS's 6%. HSE06's gap of amorphous InGaZnO₄ is 21% under measured ones, and DD-PBE0's and HISS's are 8 to 9% over.", "cell": {"atoms": "In36 Zn36 O90", "side_Å": 12.82, "film's_density_g/cm³": 6.32}, "site": "cell 1, site 97, an O that was chosen at random, apart from its cell's others", "cell's_gap_eV": {"r²SCAN": 1.0, "HSE06": 2.09, "DD-PBE0": 2.76, "HISS": 2.97, "HSE06, relaxed": 2.17}, "calculated_static_permittivity_in_the_correction": 14.6, "charges": [{"charge": "−1", "starting_structures": "54", "it_is": "a fluoride ion", "its_anions": [{"atom": "F", "its_metals_(and_how_many_O_each_has)": "In at 2.12 Å (5 O), Zn at 2.27 Å (4 O), Zn at 2.38 Å (4 O)", "Bader_charge_e": -0.81}], "from_the_chosen_site_Å": 5.56, "film's_change": {"furthest_move": "O by 0.61 Å", "move_over_0.5_Å": "2 O", "bonds_broken": "1 In–O", "bonds_made": "2 In–O"}, "atoms_within_3.5_Å_xyz": "F 0.00 0.00 0.00; In -1.27 1.70 0.10; Zn 1.33 0.06 -1.83; Zn 1.85 -1.15 0.95; O 1.79 -1.64 -1.00; O 0.73 -0.76 2.48; Zn 0.43 1.17 2.49; O 0.31 2.58 1.12; O -0.39 0.47 -2.83; O 1.86 1.88 -1.25; O -1.41 -2.58 0.52; In 0.04 -2.82 -1.08; O -1.80 0.53 2.39; O -2.85 0.76 -0.76; In -1.37 -1.59 2.30; O -1.57 -2.03 -2.20", "its_own_atoms'_wavenumbers_cm⁻¹": [380, 224, 169], "formation_energy_eV": {"r²SCAN": -3.07, "HSE06": -2.92, "DD-PBE0": -3.24, "HISS": -3.51, "HSE06, relaxed": -2.95}, "of_which_the_images'_correction_in_r²SCAN_eV": 0.08, "to_add_for_a_free_energy_eV": {"against": "1 bar of F₂", "100 °C": 0.31}}], "note_on_the_runs": "A run of rough relaxations has up to four, with the time of all and the steps of the longest.", "run_times": ["rough r²SCAN relaxations of a search, in our DFT code, 16 runs (162 to 163 atoms): 71 to 1,448 s each on 4 vCPUs (AMD EPYC, Intel Xeon).", "relaxations with a learned potential, and not DFT (163 atoms): 8 s on one shared H100.", "r²SCAN relaxation and single point, in our DFT code, 2 runs (162 to 163 atoms): 265 to 434 s each on 8 vCPUs (Intel Xeon).", "single points in HSE06, DD-PBE0, HISS, with the search for lower states, in our DFT code (163 atoms): 41 s on one H100.", "HSE06 relaxation and single point, in our DFT code (163 atoms): 22 s on one H100.", "r²SCAN force constants by finite differences, in our DFT code, 2 runs (162 to 163 atoms): 220 to 523 s each on 8 vCPUs (AMD EPYC, Intel Xeon).", "the molecule F₂ in each method, with its modes, in our DFT code (2 atoms): 193 s on 8 vCPUs (Intel Xeon).", "rough r²SCAN relaxations of a search, in our DFT code (162 atoms): 13 s on one H200.", "r²SCAN relaxation and single point, in our DFT code (162 atoms): 11 s on one H200.", "single points in HSE06, DD-PBE0, HISS, with the search for lower states, in our DFT code (162 atoms): 38 s on one H200.", "HSE06 relaxation and single point, in our DFT code (162 atoms): 19 s on one H200.", "single points in r²SCAN, HSE06, DD-PBE0, HISS, with the search for lower states, in our DFT code (162 atoms): 113 s on one H200.", "single points in HSE06, with the search for lower states, in our DFT code (162 atoms): 45 s on one H200."]}